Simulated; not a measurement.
{"formula": "Ge4SeS3", "space_group": "P-1", "property": "a dopant's or impurity's charge states, levels and formation energy", "of": {"defect": "B on Se's site"}, "series": ["Guests on Se's site in Ge4SeS3 (P-1)", "B on Se's site in different crystals"], "results": {"r²SCAN+rVV10": {"method": {"name": "r²SCAN+rVV10 supercell at one k-point, searched from several starting structures in PBEsol, corrected for its size, and set against HSE06's band edges, with the energies of the states that are stable or nearly so from a larger supercell of 144 atoms at four k-points", "program": "VASP 6.6.1 for the supercells and the alignment of the band edges, and our DFT code for the host's permittivities, gap in HSE06 and competing phases, with our own scripts for the search, the relaxations and the size correction", "known_error": "As it's run here, against 16 measured levels of s and p elements on a site (12 in Si or Ge), this method was 0.09 eV off on average, or 7% of the gap (34% at worst), where guessing mid-gap is 31% off. That passed our mark. It gave no value for 2 more. The tests of the method as it's run here weren't blind: the calculation, and our rules for which values count, were refined after results on those cases had been seen, though nothing was fitted to them. Formation energies were checked only for 8 interstitial 3d metals in Si, and were 0.43 eV (16%) from measured ones on average, and mostly too low.", "formation_energies": "They are VASP's, all raised by 0.02 eV, which is our DFT code's difference from it on single points at a charge of +1, each with its own elements. That is because VASP's PAW files here are lighter."}, "values": {"host_band_gap_in_HSE06_eV": 1.62, "stable_charges": null, "transition_levels": [{"charges": "-2/-3", "above_valence_band_eV": null, "below_conduction_band_eV": null}], "formation_energy_with_fermi_level_at_valence_band_top_eV": {"-2": null, "-3": 5.72}, "formation_energy_with_fermi_level_in_mid_gap_eV": null, "growth_for_these_energies": {"favours_the_defect": "most", "chemical_potentials_from_elements_at_0_K_eV": {"B": -0.38, "Se": -0.48}, "in_equilibrium_with": ["the phases into which the crystal would decompose, in its place", "elemental Ge", "solid GeSe from Alexandria", "solid GeS₂ from the Materials Project", "solid BS from our own calculations"]}}, "bader_charges": {"method": "Bader's partition of r²SCAN+rVV10's density in our DFT code, on VASP's structures and spins, in units of e. They are usually much smaller than formal charges.", "by_the_cell's_charge": {"+1": {"guest": 0.72, "atom_that_it_replaces": -0.68, "nearest_neighbours": [{"element": "Ge", "count": 1, "mean_charge": 0.27, "in_the_perfect_crystal": 0.8}, {"element": "Se", "count": 1, "mean_charge": -0.64, "in_the_perfect_crystal": -0.68}, {"element": "S", "count": 1, "mean_charge": -1.07, "in_the_perfect_crystal": -0.86}]}, "−1": {"guest": -0.58, "atom_that_it_replaces": -0.68, "nearest_neighbours": [{"element": "Ge", "count": 4, "mean_charge": 0.62, "in_the_perfect_crystal": 0.8}]}, "−3": {"guest": -0.75, "atom_that_it_replaces": -0.68, "nearest_neighbours": [{"element": "Ge", "count": 4, "mean_charge": 0.5, "in_the_perfect_crystal": 0.8}]}}}, "second_code": {"method": "Our DFT code repeated the stable states in r²SCAN+rVV10 as single points on VASP's structures and spins, with its own PAW files and its own energies of the elements. It then searched each for a lower electronic state, with the spin free and the atoms held. The structures, the band edges, any change in a larger supercell and any hydrogen-like estimate are taken from the first calculation, so those aren't checked.", "search_by_charge": {"+1": "It found no state more than 0.05 eV lower.", "−1": "It found no state more than 0.05 eV lower.", "−3": "It found no state more than 0.05 eV lower."}}}, "HSE06": {"method": {"name": "HSE06 supercell at one k-point, with the atoms relaxed from where r²SCAN+rVV10 left them after a search in PBEsol, and corrected for its size, with r²SCAN+rVV10's changes of energy in a larger supercell of 144 atoms at four k-points", "program": "Our DFT code, after the semilocal runs in VASP 6.6.1, with our own scripts for the search, the relaxations and the size correction", "known_error": "As it's run here, against 18 measured levels of s and p elements on a site (13 in Si or Ge), this method was 0.08 eV off on average, or 9% of the gap (36% at worst), and mostly too high, where guessing mid-gap is 32% off. That passed our mark. The tests of the method as it's run here weren't blind: the calculation, and our rules for which values count, were refined after results on those cases had been seen, though nothing was fitted to them."}, "values": {"host_band_gap_eV": 1.64, "stable_charges": null, "transition_levels": [{"charges": "+1/-3", "above_valence_band_eV": null, "below_conduction_band_eV": null}]}}, "DD-RSH-CAM": {"method": {"name": "DD-RSH-CAM supercell at one k-point, with the atoms relaxed from where r²SCAN+rVV10 left them after a search in PBEsol, and corrected for its size, with r²SCAN+rVV10's changes of energy in a larger supercell of 144 atoms at four k-points", "program": "Our DFT code, after the semilocal runs in VASP 6.6.1, with our own scripts for the search, the relaxations and the size correction", "known_error": "As it's run here, against 16 measured levels of s and p elements on a site (13 in Si or Ge), this method was 0.10 eV off on average, or 10% of the gap (42% at worst), and mostly too high, where guessing mid-gap is 31% off. That passed our mark. It gave no value for 2 more. The tests of the method as it's run here weren't blind: the calculation, and our rules for which values count, were refined after results on those cases had been seen, though nothing was fitted to them."}, "values": {"host_band_gap_eV": 1.57, "stable_charges": null, "transition_levels": [{"charges": "+1/-1", "above_valence_band_eV": null, "below_conduction_band_eV": null}, {"charges": "-1/-3", "above_valence_band_eV": null, "below_conduction_band_eV": null}]}}}, "explaining_quantities": {"about": "These are for the first supercell, and the charges that came out stable, except those whose energy is only an estimate. Each functional relaxes from the last one's structure, and stops once it's predicted to gain under 8 meV more (16 in r²SCAN, after its first step), so distances may be a few hundredths of an Å off its own minimum, or still the last one's. One k-point can split bonds that should be equal, by as much as 6% for a soft centre in a narrow gap, and so a splitting of that size doesn't show a real distortion. A guest's move off its site may be false too. Orbitals are Kohn–Sham ones at the supercell's one k-point, which misses the band edges, and count from that functional's own valence-band top with no correction for the cell's charge, so they aren't transition levels. The nearest atoms needn't all be bonded.", "host_band_edges_on_r²SCAN+rVV10's_structure_with_the_mean_potentials_aligned": {"r²SCAN+rVV10": {"valence_band_top_eV": 0.0, "conduction_band_bottom_eV": 1.24}, "HSE06": {"valence_band_top_eV": -0.19, "conduction_band_bottom_eV": 1.43}}, "host_static_permittivity_in_r²SCAN_principal_values": [16.8, 17.2, 20.9], "r²SCAN+rVV10": {"moments_and_shares": "within VASP's atomic spheres", "nearest_atoms_of_the_replaced_atom_Å": {"Ge": [2.54, 2.55, 2.57]}, "by_charge": {"+1": {"is_settled": false, "nearest_atoms_Å": {"S": [1.83], "Se": [2.01], "Ge": [2.06]}, "guest_off_its_site_Å": 2.15, "largest_move_of_a_host_atom_Å": 1.9, "the_cell's_moment_μB": 0, "highest_filled_orbital": {"eV": -0.03, "percent_on_the_guest": 1}, "lowest_empty_orbital": {"eV": 1.08, "percent_on_the_guest": 17}}, "-1": {"is_settled": false, "nearest_atoms_Å": {"Ge": [2.03, 2.13, 2.14, 2.18]}, "guest_off_its_site_Å": 0.35, "largest_move_of_a_host_atom_Å": 1.63, "the_cell's_moment_μB": 0, "highest_filled_orbital": {"eV": 0.06, "percent_on_the_guest": 9}, "lowest_empty_orbital": {"eV": 0.57, "percent_on_the_guest": 11}}, "-3": {"is_settled": false, "nearest_atoms_Å": {"Ge": [2.1, 2.1, 2.12, 2.12]}, "guest_off_its_site_Å": 0.2, "largest_move_of_a_host_atom_Å": 1.49, "the_cell's_moment_μB": 0, "highest_filled_orbital": {"eV": 0.31, "percent_on_the_guest": 12}, "lowest_empty_orbital": {"eV": 1.34, "percent_on_the_guest": 0}}}}, "HSE06": {"moments_and_shares": "Hirshfeld's and Voronoi's, in our DFT code", "nearest_atoms_of_the_replaced_atom_Å": {"Ge": [2.54, 2.55, 2.56]}, "by_charge": {"+1": {"is_settled": false, "nearest_atoms_Å": {"S": [1.83], "Se": [1.99], "Ge": [2.06]}, "guest_off_its_site_Å": 2.14, "largest_move_of_a_host_atom_Å": 1.92, "the_cell's_moment_μB": 0, "highest_filled_orbital": {"eV": 0.01, "percent_on_the_guest": 2}, "lowest_empty_orbital": {"eV": 1.5, "percent_on_the_guest": 17}}, "-3": {"is_settled": false, "nearest_atoms_Å": {"Ge": [2.1, 2.1, 2.12, 2.12]}, "guest_off_its_site_Å": 0.19, "largest_move_of_a_host_atom_Å": 1.47, "the_cell's_moment_μB": 0, "highest_filled_orbital": {"eV": 0.35, "percent_on_the_guest": 14}, "lowest_empty_orbital": {"eV": 1.75, "percent_on_the_guest": 0}}}}, "DD-RSH-CAM": {"moments_and_shares": "Hirshfeld's and Voronoi's, in our DFT code", "nearest_atoms_of_the_replaced_atom_Å": {"Ge": [2.54, 2.55, 2.57]}, "by_charge": {"+1": {"is_settled": false, "nearest_atoms_Å": {"S": [1.83], "Se": [1.99], "Ge": [2.06]}, "guest_off_its_site_Å": 2.15, "largest_move_of_a_host_atom_Å": 1.92, "the_cell's_moment_μB": 0, "highest_filled_orbital": {"eV": 0.01, "percent_on_the_guest": 2}, "lowest_empty_orbital": {"eV": 1.49, "percent_on_the_guest": 15}}, "-1": {"is_settled": false, "nearest_atoms_Å": {"Ge": [2.04, 2.14, 2.15, 2.18]}, "guest_off_its_site_Å": 0.4, "largest_move_of_a_host_atom_Å": 1.65, "the_cell's_moment_μB": 0, "highest_filled_orbital": {"eV": 0.09, "percent_on_the_guest": 11}, "lowest_empty_orbital": {"percent_on_the_guest": 12}}, "-3": {"is_settled": false, "nearest_atoms_Å": {"Ge": [2.1, 2.11, 2.13, 2.13]}, "guest_off_its_site_Å": 0.19, "largest_move_of_a_host_atom_Å": 1.47, "the_cell's_moment_μB": 0, "highest_filled_orbital": {"eV": 0.34, "percent_on_the_guest": 14}, "lowest_empty_orbital": {"percent_on_the_guest": 0}}}}}, "structure": {"host": {"relaxed_in": "r²SCAN+rVV10", "relaxed_by": "our DFT code", "cell": {"a": 5.773, "b": 5.773, "c": 11.269, "alpha": 101.96, "beta": 101.63, "gamma": 101.46}, "sites": [["Ge", "2i", 0.1141, 0.2519, 0.1172], ["Ge", "2i", 0.2436, 0.6238, 0.6297], ["Ge", "2i", 0.2426, 0.8629, 0.371], ["Ge", "2i", 0.3783, 0.2491, 0.8775], ["Se", "2i", 0.299, 0.2985, 0.3499], ["S", "2i", 0.1939, 0.2135, 0.657], ["S", "2i", 0.2077, 0.6946, 0.1495], ["S", "2i", 0.2966, 0.8087, 0.8512]], "starting_structure": "an ordered model of a disordered alloy, made by putting other elements into a structure from the Materials Project or the Crystallography Open Database and relaxing it with the learned potential PET-OMat"}, "defect_in_r²SCAN+rVV10": {"supercell_vectors_Å": [[2.353, -11.303, 0.0], [-11.546, -0.059, -0.001], [-3.515, 2.827, -10.665]], "the_16_nearest_atoms_from_the_guest_by_charge_Å": {"+1, not settled": [["S", 0.88, 1.45, -0.71], ["Se", -0.21, -0.06, 1.99], ["Ge", -0.54, -1.57, -1.21], ["Ge", -2.44, 1.52, -0.7], ["Ge", -0.31, 2.55, 2.2], ["S", 1.32, -1.6, -2.78], ["Ge", -2.86, -0.44, 2.14], ["Ge", 0.52, 1.68, -3.21], ["Ge", 3.05, -0.49, 2.23], ["Ge", 3.4, 1.7, -0.39], ["S", -1.95, 1.23, -3.09], ["Ge", 0.86, -3.23, 2.15], ["Ge", -1.88, -1.19, -3.37], ["Ge", -0.99, -4.0, -0.53], ["S", 2.07, 2.8, 2.52], ["S", -2.6, -2.81, 2.43]], "-1, not settled": [["Ge", -0.96, 0.72, 1.64], ["Ge", 2.04, 0.57, 0.26], ["Ge", -0.1, -2.12, 0.26], ["Ge", -0.57, 0.43, -2.06], ["S", 2.68, 0.17, -2.11], ["S", 0.4, -2.69, -2.11], ["S", -3.0, 0.15, -1.91], ["S", -0.78, 2.88, -1.98], ["S", -1.45, -1.18, 3.08], ["Ge", -1.39, 3.32, 0.3], ["S", -2.44, -2.68, -0.02], ["Se", 0.84, 1.67, 3.12], ["Ge", -3.56, 0.68, 0.36], ["S", 2.1, 2.98, -0.01], ["Ge", 1.98, -1.5, 2.96], ["S", 3.28, -2.64, -0.02]], "-3, not settled": [["Ge", -1.02, 0.83, 1.63], ["Ge", -0.47, 0.35, -2.02], ["Ge", 0.02, -2.1, 0.3], ["Ge", 2.06, 0.42, 0.29], ["Ge", -1.17, 3.19, 0.14], ["Ge", -3.39, 0.46, 0.15], ["S", 2.77, 0.07, -2.12], ["S", 0.49, -2.77, -2.1], ["S", -0.69, 2.84, -2.15], ["S", -2.42, -2.73, -0.04], ["S", 2.15, 2.95, -0.07], ["S", -2.96, 0.04, -2.15], ["Se", 1.14, 1.58, 3.11], ["S", -1.31, -1.4, 3.17], ["Ge", 2.05, -1.58, 2.94], ["S", 3.38, -2.74, -0.05]]}}}, "notes": {"on all the methods": ["Charges from +3 to −3 were calculated, in a supercell of 64 atoms whose images lie 11.5 Å apart. There, at one mean-value k-point, away from Γ, VASP relaxed 154 defect structures with PBEsol, and then, with r²SCAN+rVV10, the best at each charge that the defect held. A relaxation stops, often at its first step in the second functional, once it is predicted to gain under 4 meV more in the first or 8 meV in the second (16 after its first step), and that gain is counted. One that runs out of steps may have up to 50 meV left. The size correction (after Kumagai and Oba) uses a static permittivity of 17 to 21 by axis. Of the structures in PBEsol, 84 began from random distortions, at charges of +3, +2, +1, 0, −1, −2 and −3, and three of these came to no usable end. Where PBEsol left other forms near the best there, the lowest few were relaxed in r²SCAN+rVV10 too. Last, seven in PBEsol began from the best structure of a nearby charge. That stage, with its finds carried to nearby charges, lowered the first supercell's own state by 0.49 eV at +2, 0.72 eV at +1 and 0.05 eV at 0.", "At a charge of +1 it has moved so far that it is really an interstitial beside a vacancy.", "Only the nearest neighbours are listed, so longer bonds may be left out.", "Every value leaves out spin–orbit coupling, which in r²SCAN+rVV10 hardly changes the host's gap.", "The host was relaxed with its symmetry kept. On a coarser k-mesh that both codes took, VASP's gap with the supercell's PAW files differs from our DFT code's in HSE06 by +0.005 eV (+0.3%), and in DD-RSH-CAM by +0.045 eV (+2.9%). The conduction-band bottom is set by our DFT code's gap, so depths below it from VASP's cells would change by as much against VASP's own.", "DD-RSH-CAM's share of exact exchange comes from the electronic permittivity in r²SCAN, and wasn't made self-consistent. Fitted to the screening in the random-phase approximation on r²SCAN's bands, its inverse range is 1.26 Å⁻¹.", "The search can still miss a lower structure. In 91 settled defects of a random sample, twelve further random starting structures at each charge that they held lowered the least energy at some Fermi level by over 0.1 eV in 11, in r²SCAN's first supercell. The median of those falls was 0.4 eV (17% of the gap), and the largest 1.9 eV. Counting unstable charges too, 27 of 424 states fell by over 0.1 eV. This record's values include no such further random structures.", "At a charge of +2 and 0, the stage with random starts replaced the search's earlier state, for a gain of under 0.5 eV. That earlier state didn't go on to any larger supercell or hybrid, where it could be the lower. ", "To scale any error here, 0.1 eV is 6.2% of this crystal's gap in HSE06. The tests and other runs of ours that the methods' notes cite mostly used earlier builds of the programs."], "on r²SCAN+rVV10": ["Aligned by the mean electrostatic potential, HSE06's valence-band top lies 0.19 eV below r²SCAN+rVV10's, and its conduction-band bottom 0.19 eV above r²SCAN+rVV10's, whose gap is 1.24 eV with the supercell's settings. Unless it is said below, a deep level stays put while those edges move, so its depth changes by that edge's shift.", "With r²SCAN+rVV10, VASP also relaxed the states that are stable or nearly so in a larger supercell, of 144 atoms whose images lie 15.3 Å apart, and corrected them likewise. That changed their energies by +0.36 eV at +3, −0.25 eV at +2, 0.00 eV at +1, 0.00 eV at 0, +0.04 eV at −1 and +0.02 eV at −3. In that cell they and the perfect crystal were last relaxed with four k-points in place of one, which by itself changed their energies by up to 0.10 eV, except that a state with a trapped or a widely spread carrier kept one, and takes that change from a state without it. The results include those changes, while the structures and the relaxation that follows a capture are the first cell's. Any other charge takes the change of the nearest one that was repeated. Counting from the valence-band top, the first cell alone gave (+1/−1) at 0.80 eV; (−1/−3) unsettled at 0.91 eV. Not all of that is settled.", "The level (−2/−3) isn't settled: at a charge of −2, the search for a trapped hole found, as its lowest, one that has at most a quarter of its orbital on any one atom, and whose depth this method can't give. Such a carrier can still be a small polaron that one atom shares with its neighbours. By r²SCAN or r²SCAN+rVV10, with the self-interaction taken out, most that we examined had over two thirds of their orbital on seven atoms. Whatever that state's energy, the charges −1 and −3 cross 0.90 eV above the valence-band top and 0.71 eV below the conduction-band bottom.", "At a charge of −3, it has 4 Ge at 2.10 to 2.12 Å, where Se had 3 Ge at 2.55 Å, and one Ge atom has moved 1.5 Å towards the defect's site. At a charge of −1, it has 4 Ge at 2.03 to 2.18 Å, where Se had 3 Ge at 2.55 Å, and lies 0.3 Å off the site, and one Ge atom has moved 1.6 Å towards the defect's site. At a charge of +1, it has 1 S at 1.83 Å, 1 Se at 2.01 Å and 1 Ge at 2.06 Å, where Se had 3 Ge at 2.55 Å (of which 2 Ge are now 4.04 to 4.16 Å away), and lies 2.2 Å off the site, and one Ge atom has moved 1.9 Å towards the defect's site.", "At a charge of +3 it or the atoms near it can rearrange, but the best such structure that was found misses being stable by 0.59 eV where it comes nearest: it has 2 S at 1.74 to 1.78 Å and 2 Ge at 2.19 to 2.52 Å, where Se had 3 Ge at 2.55 Å (of which 1 Ge is now 4.78 Å away), and lies 2.2 Å off the site, and 2 Ge atoms have moved 1.1 to 1.4 Å off their sites.", "These energies put the crystal 27 meV per atom above its competing phases of other formulas, which is within the functional's error, so it is taken as level with them, which narrows the chemical potentials' range or fixes them.", "The following capture's numbers are only for information, and aren't settled, since the energy of one of its two charges isn't. At a charge of 0 the defect can capture an electron from the conduction-band bottom, which frees 1.26 eV. Of that relaxation, 0.04 eV is the correction for the cell's size, mostly for the ions' polarisation beyond it. The motion and its forces are only those within the cell. An atom moves by 1.5 Å or more, even to the nearest copy of the final structure. That makes the band 0.21 eV wide at half its height in the cold, and 0.54 eV at 300 K. The two states' parabolas cross 0.02 eV up, which is the classical barrier to capture without light. Any error in HSE06's gap passes into these energies. This capture is at the level (0/−1), 0.36 eV above the valence-band top and 1.26 eV below the conduction-band bottom. That isn't among the levels above, since the state at a charge of 0 misses being stable by 0.46 eV where it comes nearest. In that state, with one unpaired electron and 33% of the atoms' spin on one B, it has 1 S at 1.83 Å, 1 Se at 2.03 Å and 1 Ge at 2.04 Å, where Se had 3 Ge at 2.55 Å (of which 2 Ge are now 3.99 to 4.16 Å away), and lies 2.1 Å off the site, and one Ge atom has moved 1.9 Å towards the defect's site.", "These further numbers aren't settled. A state at a charge of +2 isn't counted, since a carrier is too loosely held for this method to be trusted on its energy. A state at a charge of −2 isn't counted, since a carrier might trap itself more deeply. If they are counted, then by r²SCAN+rVV10's own states, at +3, +2, +1, 0, −1, −2 and −3, (+2/+1) lies 0.08 eV above the valence-band top, (+1/−2) lies 0.80 eV above the valence-band top and (−2/−3) lies 0.58 eV below the conduction-band bottom. A carrier in a wide orbital is counted from its band edge there, and moves with it from r²SCAN to HSE06. The energy of a hole in a wide orbital depends on the cell. At its one k-point, the perfect crystal's highest filled level lies 0.21 eV below the valence-band top. The formation energy in mid-gap is then 3.07 eV, under the conditions of growth that favour the defect most. At a charge of −2 the search for a trapped hole found one that is bound by 1.03 eV, but only 17% of it lies on its leading atom. The distortion that traps the hole costs 0.23 eV, so that its light would peak at 0.36 eV.", "Whether a charge more positive than −2 is stable isn't known, since that turns on an energy that this method can't give.", "These numbers aren't settled, and are only for information. The charges that came out stable are +1, −1 and −3. With the Fermi level at the valence-band top, the formation energy came out at 2.87 eV at a charge of +3, 2.28 eV at +1, 3.56 eV at 0, 3.92 eV at −1 and 5.47 eV or less at −2. A bound isn't a run's energy, but that of the next charge with a weakly bound carrier added. Counted from the valence-band top, the runs put the level (+1/−1) at 0.82 eV and the level (−1/−3) at 0.90 eV. In mid-gap the formation energy came out at 3.09 eV.", "The chemical potentials rest on energies at 0 K in r²SCAN+rVV10, by our DFT code, of the elements, the host and any competing phases, each relaxed within its symmetry and searched for lower magnetic states in small cells. Those phases were picked from lists of known and predicted crystals by earlier calculations and learned potentials' estimates, so one may have been missed. Unmeasured cells that seem to be only the host with a little of the guest weren't counted.", "The potentials depend on a compound of which our lists have no measured structure. If it isn't really so stable, the defect would usually cost less."], "on HSE06": ["Our DFT code then relaxed the perfect cell and eight of the defect's structures in HSE06, on the same lattice but without dispersion forces. The perfect cell's atoms moved by up to 0.02 Å, which gained 0.02 eV, and the defect's structures were given the same moves beforehand. The valence-band top and the gap of 1.64 eV are HSE06's by our DFT code for the crystal's own cell, whose atoms were relaxed likewise, but on a k-mesh and with its symmetry kept. That widened the gap by 0.02 eV.", "At each structure's end our DFT code searched for a lower electronic state, with the net spin free. The atoms were held in that search, so it can miss a state that is lower only once they have moved. For the states that count it found none more than 0.03 eV lower.", "With r²SCAN+rVV10, VASP also relaxed the states that are stable or nearly so in a larger supercell, of 144 atoms whose images lie 15.3 Å apart, and corrected them likewise. That changed their energies by +0.36 eV at +3, −0.25 eV at +2, 0.00 eV at +1, 0.00 eV at 0, +0.04 eV at −1 and +0.02 eV at −3. In that cell they and the perfect crystal were last relaxed with four k-points in place of one, which by itself changed their energies by up to 0.10 eV, except that a state with a trapped or a widely spread carrier kept one, and takes that change from a state without it. HSE06 wasn't run in that cell, and its energies at those charges are given the same changes. Any other charge takes the change of the nearest one that was repeated.", "As the Fermi level rises through the gap, the defect's charge seems to go from +1 to −3. (+1/−3) isn't settled: at a charge of −2, the search for a trapped hole found, as its lowest, one that has at most a quarter of its orbital on any one atom, and whose depth this method can't give. Such a carrier can still be a small polaron that one atom shares with its neighbours. By r²SCAN or r²SCAN+rVV10, with the self-interaction taken out, most that we examined had over two thirds of their orbital on seven atoms. Whatever that state's energy, the charges −1 and −3 cross 0.94 eV above the valence-band top and 0.70 eV below the conduction-band bottom. The charge of +1 may not be stable at all, since the state at a charge of −2 may lie lower.", "Counting from the valence-band top, the study from r²SCAN+rVV10's energies, in HSE06's gap of 1.62 eV on r²SCAN's structure, has (+1/−1) at 0.82 eV; (−1/−3) unsettled at 0.90 eV. Not all of that study's levels are settled.", "At a charge of −3, it has 4 Ge at 2.10 to 2.12 Å, where Se had 3 Ge at 2.54 Å, and one Ge atom has moved 1.5 Å towards the defect's site. At a charge of +1, it has 1 S at 1.83 Å, 1 Se at 1.99 Å and 1 Ge at 2.06 Å, where Se had 3 Ge at 2.54 Å (of which 2 Ge are now 4.03 to 4.18 Å away), and lies 2.1 Å off the site, and one Ge atom has moved 1.9 Å towards the defect's site.", "At a charge of +3 it can rearrange, but the best such structure that was found misses being stable by 0.38 eV where it comes nearest: it has 2 S at 1.74 to 1.77 Å and 2 Ge at 2.18 to 2.51 Å, where Se had 3 Ge at 2.54 Å (of which 1 Ge is now 4.80 Å away), and lies 2.2 Å off the site, and 2 Ge atoms have moved 1.1 to 1.5 Å off their sites.", "The defect's own relaxation in HSE06 gained 0.02 eV at +3, 0.04 eV at +1, 0.04 eV at 0, 0.03 eV at −1 and 0.01 eV at −3.", "The following capture's numbers are only for information, and aren't settled, since one of its two states isn't counted as stable. At a charge of 0 the defect can capture a hole from the valence-band top, which frees 1.21 eV. The atoms then move, by 1.8 amu^½ Å in mass-weighted distance, and give 0.16 eV to phonons, so the emission peaks at 1.05 eV. Of that relaxation, 0.06 eV is the correction for the cell's size, mostly for the ions' polarisation beyond it. The motion and its forces are only those within the cell. By the forces that set off that motion, the phonons' mean energy is 32 meV, and so the Huang–Rhys factor is 4.9. That makes the band 0.17 eV wide at half its height in the cold, and 0.23 eV at 300 K. The two states' parabolas cross 1.7 eV up, which is the classical barrier to capture without light. Any error in HSE06's gap passes into these energies. This capture is at the level (+1/0), 1.21 eV above the valence-band top and 0.43 eV below the conduction-band bottom. That isn't among the levels above, since the state at a charge of 0 misses being stable by 0.26 eV where it comes nearest. In that state, with one unpaired electron, it has 1 S at 1.83 Å, 1 Se at 2.02 Å and 1 Ge at 2.03 Å, where Se had 3 Ge at 2.54 Å (of which 2 Ge are now 3.97 to 4.18 Å away), and lies 2.1 Å off the site, and one Ge atom has moved 1.9 Å towards the defect's site.", "These further numbers aren't settled. States at a charge of +2 and −2 aren't counted, since a carrier is held only weakly or loosely, and a distortion that wasn't calculated might trap it. If they are counted, then by HSE06's own states, at +3, +2, +1, 0, −1, −2 and −3, (+2/+1) lies 0.25 eV above the valence-band top, (+1/−2) lies 0.72 eV below the conduction-band bottom and (−2/−3) lies 0.58 eV below the conduction-band bottom. The energy of a hole in a wide orbital depends on the cell. At its one k-point, the perfect crystal's highest filled level lies 0.21 eV below the valence-band top, and the hole gains up to 0.09 eV by exchange with itself."], "on DD-RSH-CAM": ["Our DFT code then relaxed the perfect cell and eight of the defect's structures in DD-RSH-CAM, on the same lattice but without dispersion forces. The perfect cell's atoms moved by up to 0.01 Å, which gained 0.01 eV, and the defect's structures were given the same moves beforehand. The valence-band top and the gap of 1.57 eV are DD-RSH-CAM's by our DFT code for the crystal's own cell, whose atoms were relaxed likewise, but on a k-mesh and with its symmetry kept. That widened the gap by 0.01 eV. DD-RSH-CAM's share of exact exchange falls from 100% at short range to 9% at long range, which is the inverse of the crystal's electronic permittivity, and is half way between at 0.4 Å.", "At each structure's end our DFT code searched for a lower electronic state, with the net spin free. The atoms were held in that search, so it can miss a state that is lower only once they have moved. For the states that count it found none more than 0.03 eV lower.", "With r²SCAN+rVV10, VASP also relaxed the states that are stable or nearly so in a larger supercell, of 144 atoms whose images lie 15.3 Å apart, and corrected them likewise. That changed their energies by +0.36 eV at +3, −0.25 eV at +2, 0.00 eV at +1, 0.00 eV at 0, +0.04 eV at −1 and +0.02 eV at −3. In that cell they and the perfect crystal were last relaxed with four k-points in place of one, which by itself changed their energies by up to 0.10 eV, except that a state with a trapped or a widely spread carrier kept one, and takes that change from a state without it. DD-RSH-CAM wasn't run in that cell, and its energies at those charges are given the same changes. Any other charge takes the change of the nearest one that was repeated.", "As the Fermi level rises through the gap, the defect's charge seems to go from +1 to −1, then −3. (+1/−1) isn't settled, and came out 0.94 eV above the valence-band top and 0.64 eV below the conduction-band bottom. It takes more than one electron at once (negative U), and there the charge 0 lies 0.25 eV higher. (−1/−3) isn't settled: at a charge of −2, the search for a trapped hole found, as its lowest, one that has at most a quarter of its orbital on any one atom, and whose depth this method can't give. Such a carrier can still be a small polaron that one atom shares with its neighbours. By r²SCAN or r²SCAN+rVV10, with the self-interaction taken out, most that we examined had over two thirds of their orbital on seven atoms. Whatever that state's energy, the charges −1 and −3 cross 0.96 eV above the valence-band top and 0.61 eV below the conduction-band bottom. The charge of −1 may not be stable at all, since the state at a charge of −2 may lie lower.", "Counting from the valence-band top, the study from r²SCAN+rVV10's energies, in HSE06's gap of 1.6 eV, has (+1/−1) at 0.82 eV; (−1/−3) unsettled at 0.90 eV. That puts (+1/−1) 0.80 eV below HSE06's conduction-band bottom. Not all of that study's levels are settled.", "At a charge of −3, it has 4 Ge at 2.10 to 2.13 Å, where Se had 3 Ge at 2.55 Å, and one Ge atom has moved 1.5 Å towards the defect's site. At a charge of −1, it has 4 Ge at 2.04 to 2.18 Å, where Se had 3 Ge at 2.55 Å, and lies 0.4 Å off the site, and one Ge atom has moved 1.6 Å towards the defect's site. At a charge of +1, it has 1 S at 1.83 Å, 1 Se at 1.99 Å and 1 Ge at 2.06 Å, where Se had 3 Ge at 2.55 Å (of which 2 Ge are now 4.05 to 4.20 Å away), and lies 2.2 Å off the site, and one Ge atom has moved 1.9 Å towards the defect's site.", "At a charge of +3 it can rearrange, but the best such structure that was found misses being stable by 0.35 eV where it comes nearest: it has 2 S at 1.74 to 1.77 Å and 2 Ge at 2.19 to 2.52 Å, where Se had 3 Ge at 2.55 Å (of which 1 Ge is now 4.80 Å away), and lies 2.2 Å off the site, and 2 Ge atoms have moved 1.1 to 1.5 Å off their sites.", "The defect's own relaxation in DD-RSH-CAM gained 0.02 eV at +3, 0.03 eV at +1, 0.04 eV at 0, 0.03 eV at −1 and 0.02 eV at −3.", "The following capture's numbers are only for information, and aren't settled, since one of its two states isn't counted as stable. At a charge of 0 the defect can capture an electron from the conduction-band bottom, which frees 0.88 eV. The atoms then rearrange, by 24.0 amu^½ Å in mass-weighted distance, and give 0.88 eV to phonons, so the emission peaks at 0.01 eV. Of that relaxation, 0.03 eV is the correction for the cell's size, mostly for the ions' polarisation beyond it. The motion and its forces are only those within the cell. An atom moves by 1.5 Å or more, even to the nearest copy of the final structure. That makes the band 0.19 eV wide at half its height in the cold, and 0.50 eV at 300 K. The two states' parabolas cross 0.00 eV up, which is the classical barrier to capture without light. Any error in DD-RSH-CAM's gap passes into these energies. This capture is at the level (0/−1), 0.69 eV above the valence-band top and 0.88 eV below the conduction-band bottom. That isn't among the levels above, since the state at a charge of 0 misses being stable by 0.25 eV where it comes nearest. In that state, with one unpaired electron, it has 1 S at 1.83 Å, 1 Se at 2.02 Å and 1 Ge at 2.04 Å, where Se had 3 Ge at 2.55 Å (of which 2 Ge are now 3.99 to 4.20 Å away), and lies 2.1 Å off the site, and one Ge atom has moved 1.9 Å towards the defect's site.", "These further numbers aren't settled. States at a charge of +2 and −2 aren't counted, since a carrier is held only weakly or loosely, and a distortion that wasn't calculated might trap it. If they are counted, then by DD-RSH-CAM's own states, at +3, +2, +1, 0, −1, −2 and −3, (+2/+1) lies 0.29 eV above the valence-band top, (+1/−2) lies 0.66 eV below the conduction-band bottom and (−2/−3) lies 0.51 eV below the conduction-band bottom. The energy of a hole in a wide orbital depends on the cell. At its one k-point, the perfect crystal's highest filled level lies 0.20 eV below the valence-band top, and the hole gains up to 0.15 eV by exchange with itself."]}, "run_times": ["HSE06 single point, with a search for lower states, in our DFT code, 2 runs (64 atoms): 73 to 512 s each on 8 vCPUs (AMD EPYC, Intel Xeon).", "HSE06 relaxation, with a search for lower states, in our DFT code, 9 runs (64 atoms): 253 to 1,518 s each on 8 vCPUs (AMD EPYC, Intel Xeon).", "HSE06 band edges of the host in our DFT code, 2 runs (16 atoms): 18 to 26 s each on 16 vCPUs (AMD EPYC).", "HSE06 relaxation of the host's own cell in our DFT code (16 atoms): 64 s on 8 vCPUs (Intel Xeon).", "DD-RSH-CAM single point, with a search for lower states, in our DFT code, 2 runs (64 atoms): 177 to 270 s each on 8 vCPUs (AMD EPYC, Intel Xeon).", "DD-RSH-CAM relaxation, with a search for lower states, in our DFT code, 9 runs (64 atoms): 304 to 2,146 s each on 8 vCPUs (AMD EPYC, Intel Xeon).", "DD-RSH-CAM band edges of the host in our DFT code, 2 runs (16 atoms): 22 to 32 s each on 16 vCPUs (AMD EPYC).", "DD-RSH-CAM relaxation of the host's own cell in our DFT code (16 atoms): 215 s on 8 vCPUs (Intel Xeon).", "HSE06 single point of a reference in our DFT code, 2 runs (3 to 12 atoms): 17 to 18 s each on 8 vCPUs (AMD EPYC).", "r²SCAN+rVV10 single point, with a search for lower states, in our DFT code, 4 runs (64 atoms): 76 to 294 s each on 8 vCPUs (AMD EPYC, Intel Xeon).", "r²SCAN+rVV10 single point of a reference in our DFT code, 2 runs (3 to 12 atoms): 3 s each on 8 vCPUs (AMD EPYC)."]}